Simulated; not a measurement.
{"formula": "EuSnSi3O9", "space_group": "P-6c2", "property": "refractive index and optical absorption", "method": {"name": "r²SCAN by independent particles, moved to HSE06's gap, without excitons, local fields, phonons or spin–orbit coupling", "program": "dft", "known_error": "In our test on PbTe, whose gap spin–orbit coupling nearly closes, this method falsely made it a solar cell of 28% efficiency."}, "notes": ["Spin–orbit coupling, which is left out, may change the gap and this spectrum.", "The onsets share the error of HSE06's gap. In our tests on three rock-salt chalcogenides of divalent europium, HSE06's gap was 1 to 1.5 eV narrower than the measured one, and we have no test on its other compounds.", "The remaining notes are on the crystal's structure and ground state.", "r²SCAN can make the volume of a compound of divalent Eu 5% too small.", "r²SCAN puts europium's filled 4f states too high, so the real gap may be much wider than r²SCAN's.", "With spin–orbit coupling a gap in r²SCAN is usually too narrow, so it needn't be nearer the real one than the gap without.", "r²SCAN can choose the wrong magnetic order, or give one to a crystal that really has none."], "caution": "Some of these results are doubtful; see the notes after them.", "values": {"refractive_index_at_long_wavelengths": 1.66, "electronic_permittivity": 2.76, "refractive_index_at_589_nm": 1.73, "birefringence_at_long_wavelengths": 0.005, "birefringence_at_589_nm": 0.003, "abbe_number": null, "onset_of_direct_absorption_at_1_per_μm_eV": 2.36, "onset_above_band_gap_eV": 0.09, "onset_of_direct_absorption_at_10_per_μm_eV": 5.41, "direct_absorption_at_589_nm_per_μm": 0, "efficiency_of_an_ideal_solar_cell_0.5_μm_thick_by_direct_absorption_percent": 14.2}, "structure": {"cell": {"a": 6.609, "c": 9.894}, "sites": [["Eu", "2a", 0, 0, 0], ["Sn", "2c", "1/3", "2/3", 0], ["Si", "6k", 0.4368, 0.0501, 0.25], ["O", "6k", 0.4161, 0.2864, 0.25], ["O", "12l", 0.0872, 0.3956, 0.1133]], "relaxed_in": "r²SCAN", "starting_structure": "a guess, made by putting other elements into another crystal's structure, and relaxing or resizing it with learned potentials"}, "ground_state": {"method": "r²SCAN", "program": "dft", "energy_above_hull_meV_per_atom": 15, "magnetic_order": "ferromagnetic", "kind_of_order_is_decided_in_this_method": false}, "notes_on_the_results": {"notes": ["Spin–orbit coupling takes much of r²SCAN's gap, so this spectrum, which lacks it, may be far from the real one.", "Every transition is moved up by 2.12 eV, which makes the least direct gap 2.29 eV, as in HSE06. The band gap in HSE06 is 2.27 eV, and without phonons nothing is absorbed between the two.", "The transition across r²SCAN's least direct gap, at Γ, is forbidden or nearly so: its Kane energy 2|p|²/m is under 0.01 eV. No transition at that point up to 3.0 eV higher has a mean Kane energy of 1 eV.", "The polarisations' onsets lie close together: their spread, from where one reaches 1 per μm to where all do, is 0.01 eV.", "Up to 9 eV, the mean ε₂, smoothed by 0.1 eV, has peaks of 0.59 at 2.5 eV, 0.25 at 4.2 eV and 0.64 at 5.5 eV.", "The mean index doesn't rise from 656 nm to 486, where it is 1.70 and 1.69, so it has no Abbe number.", "Sunlight (AM1.5G) offers 9.5 mA/cm² above the band gap of 2.27 eV, of which a film 500 nm thick on a mirror, with no reflection at its front, absorbs 7.9. With only the radiative loss of a perfect absorber with that gap, a film's efficiency would be 14.2%. That is as uncertain as the absorption near the edge.", "The shift exceeds the gap that it corrects, so the strength of the absorption near the edge is uncertain. Where that absorption is strong, the index is uncertain too, even at long wavelengths. In a magnet one shift for all transitions is crude, and those within an ion's own shell, which colour many such crystals, are missing. r²SCAN misplaces the f levels of Eu, so the transitions from or to them are unreliable.", "The remaining notes are on the crystal's structure and ground state.", "Going by its formulas, the lowest mixture of competing phases holds more trivalent Eu than the crystal does. r²SCAN binds that ion too weakly, and so puts the crystal too low against that mixture.", "The magnetic order is undecided, since the lowest states are too close to rank with confidence."]}, "run_times": {"this_property": ["HSE06 single point with band energies (28 atoms, 48 k-points, bands at 4 k-points, spin-polarised): 1.8 min on 16 vCPUs (Intel Xeon).", "r²SCAN single point with independent-particle optics (28 atoms, 144 k-points, 210 bands, k·p interpolation between the k-points, spin-polarised): 1.7 min on 16 vCPUs (Intel Xeon).", "r²SCAN single point with independent-particle optics (28 atoms, 144 k-points, 1 k-point for the optics, 57 empty bands, spin-polarised): 91 s on 16 vCPUs (Intel Xeon).", "Together these used 81 vCPU-minutes."]}}